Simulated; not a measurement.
{"material": "amorphous SiO₂/largely crystalline HfO₂ with an oxide layer of 75% Gd and 25% Lu", "family": "dipole layers between amorphous silica and largely crystalline hafnia", "design": {"dopant": "Gd", "codopant": "Lu", "share": 25}, "added_cations_1e14_per_cm2": {"Gd": 5.44, "Lu": 1.81}, "method": "Learned potentials made this structure. NEP89 quenched the two films, and PET-MAD relaxed them, and then, with every mass set to 25 u, melted the middle of the stack at 5000 K, held it at 3200 K for 4.5 ps, cooled it to 1400 K in 9 ps and then to 100 K, and relaxed it. r²SCAN in VASP at 420 eV (PAW, Γ point, dipole correction) then relaxed it for up to 12 steps, towards 0.12 eV/Å. Atoms tagged 0 stayed where the potentials put them, and those tagged 2 moved as one body. A threshold shift is the vacuum step of a blank, which is the same stack with a layer of HfO₂, less this stack's. The learned potential is poor for open 4f shells, so it melted Y in place of Gd, and only the DFT relaxation tells the two apart. There Gd is trivalent, with its 4f electrons held in the core, so their levels are left out of the gap. Our DFT code has no PAW file of Eu, Gd or Yb with 4f in the core, so VASP calculated these cells. The undoped ones are our DFT code's.", "check_against_measurements": "This method missed its check: for six elements, differences between mean shifts were 0.32 V off, where 0.25 was allowed and predicting no change gives 0.44. That supports a large change's direction, and not its size. The other quantities are unchecked. Measured with Gd alone, in other stacks: about −0.35 V from a cap of unknown dose, though +0.11 V without the gate's silicon overlayer (Caraveo-Frescas et al., Applied Physics Letters, 2012). No measured shift was compared for Lu.", "limits": "There is no silicon channel, gate metal or fixed charge, and the layer was put at the interface by hand. The potentials have no explicit long-range electrostatics. PET-MAD's energies favour large dipoles more than r²SCAN's do, so it probably exaggerates differences between layers. The slab's free faces can set its gap. The melt's height is fixed by an assumed volume for each oxide, which the added thickness mostly repeats.", "note": "This is one small glass. Its step scatters from glass to glass by 0.6 to 1.2 V, depending on the layer, so only the mean of many is a prediction. A state's shares are of its weight inside VASP's PAW spheres, and another division would give other shares.", "zero_of_the_shifts": "The blank only adds HfO₂ to HfO₂, which should shift nothing, yet its vacuum step lies 0.26 ± 0.05 V from that of the stack with no layer, for an unknown cause. So the zero of these shifts is unsure by about that much, and those from the blank were mostly more negative than the measured ones.", "threshold_shift_of_all_cells_V": {"mean": -0.464, "standard_error": 0.085, "cells": 128, "mean_from_the_stack_with_no_layer": -0.2}, "r2SCAN": {"vacuum_step_hafnia_less_silica_eV": -0.614, "slab_gap_eV": 4.389, "highest_filled_state_shares": {"O": 0.89, "Si": 0.0, "Hf": 0.09, "Gd": 0.01, "Lu": 0.01}, "lowest_empty_state_shares": {"O": 0.15, "Si": 0.0, "Hf": 0.79, "Gd": 0.05, "Lu": 0.0}, "threshold_shift_V": -0.979, "largest_force_left_eV_per_angstrom": 0.176, "dopants": {"Gd": {"effective_coordination_number": 5.2, "oxygen_bond_angstrom": 2.298, "share_of_its_oxygens_on_Si": 0.41, "share_of_its_oxygens_on_Hf": 0.45}, "Lu": {"effective_coordination_number": 5.59, "oxygen_bond_angstrom": 2.207, "share_of_its_oxygens_on_Si": 0.45, "share_of_its_oxygens_on_Hf": 0.27}}, "Si_O_Si_bridges": 44, "oxygens_on_one_Si": 8, "O_O_bonds": 0}, "structure_from_the_learned_potentials": {"cell_angstrom": [10.5, 10.5, 29.0], "elements": "O O O Si O O Si O O Si Si Si O O Si Si O Si O Si O Si Si Si O O Si O Si O O O Si Si O O Si O O Si O O Si O O O O O O O O O O Si O Si Si O O Si O O O O O O O O Si O O O O O O O Hf Hf Hf Hf Hf Hf O Hf O Hf O O O O Hf O Hf O O O Hf O O Hf O O O O O O Hf Hf O O O O Hf Hf O O O O O O O O O O Hf O O O O O Hf Hf Hf Hf O Hf O Hf O O O O O Hf Gd Gd Gd O O O O Lu O O O O O Gd Gd Gd O O O Lu", "tags": "10010000100000111011110111110010001010000100001011110011000110000111010121122221211111121222112222112211111121212121211121222121221122221212122111111111111111111111", "positions_angstrom": [[2.663, 9.413, 13.335], [1.394, 6.51, 7.408], [8.62, 4.161, 5.151], [0.485, 6.552, 11.028], [8.257, 10.079, 8.691], [5.277, 7.773, 5.623], [3.845, 8.242, 6.191], [9.301, 0.424, 6.589], [5.232, 8.512, 9.943], [4.896, 7.31, 8.901], [1.675, 0.043, 8.777], [8.517, 4.153, 8.279], [9.757, 8.275, 7.322], [2.667, 0.768, 7.74], [8.251, 10.138, 10.308], [9.431, 0.339, 12.81], [8.122, 9.953, 13.26], [6.628, 7.547, 6.477], [4.298, 6.059, 9.733], [3.295, 1.022, 10.988], [4.025, 1.999, 9.903], [7.465, 8.665, 12.561], [4.367, 3.67, 6.194], [4.673, 8.849, 11.405], [9.551, 0.161, 11.164], [9.876, 5.512, 11.651], [8.471, 4.687, 11.265], [0.662, 7.834, 12.022], [2.022, 5.938, 6.026], [6.277, 7.185, 8.044], [7.877, 8.683, 10.983], [3.202, 4.806, 6.059], [3.911, 0.792, 6.729], [8.727, 9.536, 7.24], [6.398, 2.808, 9.616], [3.847, 7.892, 7.795], [1.217, 8.741, 13.264], [3.892, 2.138, 5.771], [4.679, 3.568, 7.783], [0.535, 7.675, 8.129], [0.061, 2.708, 6.32], [9.292, 1.735, 13.528], [7.195, 4.681, 5.821], [7.486, 8.92, 6.409], [1.434, 8.998, 8.373], [0.747, 5.16, 5.309], [7.794, 7.366, 13.398], [3.81, 9.864, 5.948], [0.058, 7.09, 9.571], [7.096, 0.668, 10.756], [7.386, 5.048, 12.389], [2.726, 1.825, 12.25], [7.202, 4.192, 7.359], [10.064, 4.243, 5.971], [7.818, 6.962, 16.176], [3.49, 6.091, 11.164], [5.148, 2.332, 8.712], [7.341, 6.294, 5.76], [0.371, 0.977, 8.575], [6.976, 2.256, 11.05], [2.152, 0.116, 10.292], [2.702, 7.331, 5.436], [9.688, 4.899, 7.422], [8.979, 2.593, 8.396], [5.714, 4.137, 5.343], [1.919, 5.78, 10.955], [8.409, 3.032, 11.287], [8.304, 4.97, 9.663], [9.943, 1.676, 7.444], [3.635, 7.632, 11.717], [5.21, 1.019, 7.725], [4.366, 10.407, 11.509], [10.031, 0.9, 23.849], [0.754, 9.321, 17.802], [1.581, 1.475, 19.117], [1.282, 3.294, 21.833], [3.034, 4.711, 22.314], [1.282, 2.048, 23.421], [8.288, 7.293, 23.424], [8.916, 6.532, 17.899], [6.534, 4.712, 22.314], [8.292, 3.552, 19.633], [6.488, 4.478, 20.221], [8.349, 9.118, 19.689], [5.582, 4.143, 14.569], [1.69, 7.885, 16.508], [5.118, 7.469, 15.198], [8.293, 8.542, 21.842], [2.515, 3.181, 14.919], [1.284, 5.821, 22.034], [10.035, 9.957, 22.327], [1.285, 8.543, 21.841], [1.171, 3.318, 19.645], [9.779, 7.56, 19.488], [10.038, 8.589, 23.803], [3.033, 8.591, 23.797], [8.283, 2.046, 23.419], [3.031, 3.343, 23.789], [1.988, 7.19, 18.651], [6.13, 7.998, 16.839], [10.032, 3.342, 23.794], [4.782, 0.573, 22.03], [10.14, 10.044, 20.188], [8.439, 10.489, 18.152], [6.495, 9.705, 20.275], [10.468, 6.543, 16.628], [4.763, 8.707, 19.667], [3.228, 5.644, 18.184], [4.785, 5.825, 22.026], [4.766, 4.349, 17.921], [6.531, 3.342, 23.785], [4.727, 7.115, 18.471], [3.031, 9.959, 22.323], [6.534, 0.761, 17.603], [3.038, 6.148, 23.842], [6.892, 2.113, 19.244], [8.285, 0.569, 22.035], [8.296, 4.75, 18.082], [3.1, 4.299, 20.069], [9.794, 2.502, 18.724], [3.033, 0.903, 23.845], [1.63, 4.252, 17.92], [1.281, 0.571, 22.036], [4.78, 3.299, 21.83], [6.533, 9.96, 22.322], [4.218, 1.233, 14.643], [6.535, 6.149, 23.841], [10.077, 4.492, 20.264], [8.289, 3.293, 21.833], [8.286, 5.822, 22.03], [0.058, 0.766, 18.052], [5.059, 3.2, 19.544], [4.782, 2.048, 23.415], [4.786, 7.295, 23.42], [10.034, 6.147, 23.846], [10.035, 4.708, 22.318], [6.373, 9.757, 15.92], [1.285, 7.294, 23.425], [9.361, 4.378, 14.892], [6.536, 8.591, 23.794], [2.983, 9.461, 20.143], [4.784, 8.547, 21.838], [6.531, 0.902, 23.843], [1.102, 8.593, 19.698], [9.38, 6.513, 14.66], [0.706, 3.749, 16.024], [4.608, 2.911, 16.211], [6.096, 2.448, 12.388], [2.815, 6.245, 16.358], [6.742, 2.085, 16.119], [0.81, 7.834, 14.565], [4.171, 3.101, 13.166], [2.792, 9.449, 15.89], [5.296, 9.619, 18.032], [5.784, 8.666, 12.63], [4.732, 1.76, 18.082], [0.571, 1.526, 16.264], [7.672, 3.019, 14.269], [5.812, 6.091, 13.642], [2.016, 0.929, 14.571], [0.297, 10.126, 13.394], [7.394, 7.778, 18.546], [4.166, 5.148, 12.28], [4.568, 9.588, 14.669]]}, "structure_after_r2SCAN": {"cell_angstrom": [10.5, 10.5, 29.0], "elements": "O O O Si O O Si O O Si Si Si O O Si Si O Si O Si O Si Si Si O O Si O Si O O O Si Si O O Si O O Si O O Si O O O O O O O O O O Si O Si Si O O Si O O O O O O O O Si O O O O O O O Hf Hf Hf Hf Hf Hf O Hf O Hf O O O O Hf O Hf O O O Hf O O Hf O O O O O O Hf Hf O O O O Hf Hf O O O O O O O O O O Hf O O O O O Hf Hf Hf Hf O Hf O Hf O O O O O Hf Gd Gd Gd O O O O Lu O O O O O Gd Gd Gd O O O Lu", "tags": "10010000100000111011110111110010001010000100001011110011000110000111010121122221211111121222112222112211111121212121211121222121221122221212122111111111111111111111", "positions_angstrom": [[2.891, 9.306, 13.192], [1.394, 6.51, 7.408], [8.62, 4.161, 5.151], [0.583, 6.5, 10.985], [8.257, 10.079, 8.691], [5.277, 7.773, 5.623], [3.845, 8.242, 6.191], [9.301, 0.424, 6.589], [5.216, 8.474, 9.973], [4.896, 7.31, 8.901], [1.675, 0.043, 8.777], [8.517, 4.153, 8.279], [9.757, 8.275, 7.322], [2.667, 0.768, 7.74], [8.314, 10.096, 10.301], [9.614, 0.274, 12.748], [8.324, 9.881, 13.241], [6.628, 7.547, 6.477], [4.34, 6.009, 9.67], [3.329, 1.014, 10.963], [4.02, 2.032, 9.89], [7.54, 8.659, 12.552], [4.367, 3.67, 6.194], [4.702, 8.834, 11.459], [9.664, 0.074, 11.1], [9.995, 5.446, 11.609], [8.578, 4.63, 11.26], [0.792, 7.771, 11.98], [2.022, 5.938, 6.026], [6.277, 7.185, 8.044], [7.917, 8.645, 10.962], [3.202, 4.806, 6.059], [3.911, 0.792, 6.729], [8.727, 9.536, 7.24], [6.439, 2.754, 9.581], [3.847, 7.892, 7.795], [1.417, 8.681, 13.193], [3.892, 2.138, 5.771], [4.679, 3.568, 7.783], [0.535, 7.675, 8.129], [0.061, 2.708, 6.32], [9.498, 1.685, 13.439], [7.195, 4.681, 5.821], [7.486, 8.92, 6.409], [1.434, 8.998, 8.373], [0.747, 5.16, 5.309], [7.817, 7.319, 13.336], [3.81, 9.864, 5.948], [0.088, 7.061, 9.562], [7.19, 0.635, 10.781], [7.563, 4.949, 12.458], [2.797, 1.793, 12.255], [7.202, 4.192, 7.359], [10.064, 4.243, 5.971], [8.057, 6.961, 16.109], [3.594, 5.972, 11.128], [5.148, 2.332, 8.712], [7.341, 6.294, 5.76], [0.371, 0.977, 8.575], [7.059, 2.225, 11.007], [2.158, 0.124, 10.287], [2.702, 7.331, 5.436], [9.688, 4.899, 7.422], [8.979, 2.593, 8.396], [5.714, 4.137, 5.343], [2.015, 5.742, 10.893], [8.512, 2.978, 11.216], [8.32, 4.959, 9.673], [9.943, 1.676, 7.444], [3.874, 7.446, 11.818], [5.21, 1.019, 7.725], [4.427, 10.405, 11.394], [10.317, 0.892, 23.723], [1.014, 9.304, 17.699], [1.848, 1.441, 19.001], [1.568, 3.285, 21.707], [3.32, 4.703, 22.188], [1.567, 2.04, 23.295], [8.573, 7.285, 23.298], [9.153, 6.516, 17.804], [6.82, 4.704, 22.188], [8.584, 3.555, 19.538], [6.79, 4.489, 20.113], [8.62, 9.097, 19.584], [5.685, 4.101, 14.522], [1.898, 7.822, 16.429], [5.306, 7.464, 15.183], [8.579, 8.534, 21.716], [2.701, 3.16, 14.839], [1.569, 5.813, 21.908], [10.32, 9.949, 22.201], [1.571, 8.534, 21.715], [1.44, 3.274, 19.557], [10.054, 7.569, 19.339], [10.323, 8.581, 23.678], [3.319, 8.583, 23.671], [8.569, 2.038, 23.293], [3.317, 3.335, 23.663], [2.25, 7.171, 18.554], [6.384, 7.985, 16.77], [10.318, 3.334, 23.668], [5.068, 0.564, 21.904], [10.415, 10.027, 20.072], [8.692, 10.47, 18.057], [6.773, 9.707, 20.158], [10.692, 6.492, 16.528], [5.042, 8.691, 19.567], [3.477, 5.627, 18.11], [5.071, 5.817, 21.9], [5.022, 4.345, 17.858], [6.816, 3.334, 23.659], [4.972, 7.11, 18.358], [3.317, 9.951, 22.197], [6.776, 0.749, 17.558], [3.324, 6.14, 23.716], [7.184, 2.14, 19.129], [8.571, 0.561, 21.909], [8.613, 4.708, 17.955], [3.37, 4.318, 19.982], [10.071, 2.46, 18.706], [3.318, 0.894, 23.719], [1.93, 4.204, 17.851], [1.566, 0.562, 21.91], [5.066, 3.291, 21.705], [6.818, 9.952, 22.196], [4.383, 1.17, 14.569], [6.82, 6.141, 23.716], [10.367, 4.498, 20.149], [8.574, 3.285, 21.707], [8.571, 5.814, 21.904], [0.296, 0.74, 17.982], [5.358, 3.214, 19.472], [5.067, 2.04, 23.289], [5.072, 7.287, 23.294], [10.319, 6.139, 23.72], [10.32, 4.7, 22.193], [6.594, 9.735, 15.84], [1.57, 7.286, 23.299], [9.518, 4.356, 14.818], [6.822, 8.583, 23.668], [3.266, 9.435, 20.027], [5.07, 8.539, 21.712], [6.816, 0.894, 23.717], [1.382, 8.594, 19.579], [9.534, 6.482, 14.514], [0.904, 3.795, 15.965], [4.752, 2.864, 16.192], [6.192, 2.437, 12.337], [3.01, 6.172, 16.273], [6.917, 2.052, 16.067], [1.015, 7.797, 14.502], [4.297, 3.008, 13.16], [2.949, 9.396, 15.779], [5.543, 9.609, 17.942], [5.87, 8.788, 12.646], [4.994, 1.731, 18.09], [0.752, 1.541, 16.212], [7.842, 2.994, 14.208], [5.844, 6.043, 13.584], [2.143, 0.9, 14.514], [0.499, 10.065, 13.299], [7.631, 7.752, 18.482], [4.26, 4.954, 12.17], [4.747, 9.567, 14.678]]}, "run_times": ["melt and quench of 2 cells with the learned potential PET-MAD, 64 runs (164 atoms): 1,991 to 5,593 s each on 4 vCPUs (AMD EPYC, Intel Xeon).", "r²SCAN relaxation in VASP, 128 runs (164 atoms): 2,190 to 6,919 s each on 16 vCPUs (AMD EPYC, Intel Xeon).", "a step, with no result as it stopped with an error, 8 runs: 3,705 to 4,633 s each on 16 vCPUs (AMD EPYC, Intel Xeon)."]}